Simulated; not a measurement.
{"formula": "Sn4Sb2AsSe", "space_group": "Fmm2", "property": "Mössbauer parameters", "of": {"nucleus": "121Sb"}, "method": {"name": "r²SCAN+rVV10", "program": "dft", "known_error": "In our tests its isomer shifts missed 16 measured ones by 0.5 mm/s on average, and its quadrupole couplings missed 83 measured ones of various elements, three of them Sb's, by 10% in the median."}, "notes": ["The parameters are for atoms at rest. Velocities are for the γ ray of 37.13 keV. The coupling is eQVzz, for the ground level's tabulated quadrupole moment Q of −543 mb (Stone, IAEA, INDC(NDS)-0833, 2021).", "The isomer shift is against InSb, from the density at the nucleus by a straight line that is fitted to the measured shifts of 16 sites. In our tests that line put InSb itself at +0.47 mm/s, and not at zero. How well it ranks similar crystals hasn't been tested.", "Spin–orbit coupling is left out, which can move the gradients at and beside Sn and Sb. In our tests it moved some heavy elements' by next to nothing, and Bi's in Bi₂Se₃ by over half."], "caution": "Some of these results are doubtful; see the notes after them.", "values": {"sites": {"Sb": {"isomer_shift_mm_per_s": -1.09, "quadrupole_coupling_mm_per_s": -1.56}}}, "structure": {"cell": {"a": 8.398, "b": 11.981, "c": 8.64}, "sites": [["Sn", "8c", 0, 0.236, 0], ["Sn", "8d", 0.25, 0, 0.2136], ["Sb", "8b", 0.25, 0.25, 0.2571], ["As", "4a", 0, 0, 0.9993], ["Se", "4a", 0, 0, 0.5049]], "relaxed_in": "r²SCAN+rVV10", "starting_structure": "a calculated one from the Alexandria database"}, "ground_state": {"method": "r²SCAN+rVV10", "program": "dft", "energy_above_hull_meV_per_atom": 36, "magnetic_order": "none"}, "notes_on_the_results": {"notes": ["At Sb, a coarser mesh of k-points changes the quadrupole coupling by 0.47 mm/s.", "So its gradient, in 10²¹ V/m², isn't given as a value: Vzz = +3.55 along b (towards a neighbouring Sn) and η = 0.51.", "By Löwdin's projections, Sb's valence shell holds 1.63 s and 3.34 p electrons, of which the p orbital along the axis of Vzz holds 1.10 electrons, and the two across it 1.12 each on average. These counts move charge from anions to cations, so they compare only between sites with like neighbours, and to about 0.03 electron. In our tests an imbalance of under 0.2 electron followed the gradient poorly. In a few test crystals an s electron was worth about −19 mm/s of shift, and a p electron +1."]}, "run_times": {"this_property": ["r²SCAN+rVV10 single point with electric field gradients, 2 runs (8 atoms): 14 s (972 k-points) and 43 s (2,025 k-points) on 16 vCPUs.", "r²SCAN+rVV10 single point (8 atoms, 432 k-points): 24 s on 16 vCPUs (Intel Xeon).", "Together these used 22 vCPU-minutes."]}}